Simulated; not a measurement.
{"formula": "C14H16CdCl4N2", "space_group": "P2_1/c", "property": "Bader charges", "method": {"name": "r²SCAN+rVV10, with Bader's analysis of the density", "program": "our DFT code", "known_error": "In our tests on over 100 crystals, our DFT code's and VASP's mean charges of an element differed by 0.01 e in the median, and by about 0.3 e at most, in perchlorates, where our DFT code's match a calculation with all the electrons."}, "notes": ["Sites are numbered by element in the order of the structure's list, and are given only where an element's atoms differ by 0.05 e or more.", "A Bader charge is not an oxidation state: in a salt it's usually smaller, and in an alloy it also counts how the atoms share the space.", "Our own script averages the atoms' charges, and gives any maximum of the density on a bond between two like atoms of a non-metal or metalloid to those atoms.", "The remaining notes are on the crystal's structure and ground state.", "The gap in r²SCAN+rVV10 is typically 20 to 30% too narrow, by our tests."], "structure": {"cell": {"a": 17.104, "b": 7.272, "c": 7.138, "beta": 98.02}, "sites": [["N", "4e", 0.1496, 0.0313, 0.596], ["H", "4e", 0.1108, 0.5546, 0.0127], ["H", "4e", 0.1339, 0.167, 0.5618], ["H", "4e", 0.1418, 0.0168, 0.7376], ["H", "4e", 0.2049, 0.7066, 0.862], ["H", "4e", 0.273, 0.212, 0.7747], ["H", "4e", 0.3439, 0.7385, 0.8069], ["H", "4e", 0.4111, 0.1829, 0.7218], ["H", "4e", 0.4754, 0.6584, 0.8627], ["Cd", "2a", 0, 0, 0], ["C", "4e", 0.2317, 0.004, 0.5703], ["C", "4e", 0.2507, 0.6236, 0.9403], ["C", "4e", 0.2892, 0.1135, 0.673], ["C", "4e", 0.3288, 0.64, 0.9101], ["C", "4e", 0.3669, 0.0964, 0.6416], ["C", "4e", 0.3882, 0.5295, 0.0078], ["C", "4e", 0.4684, 0.5503, 0.9644], ["Cl", "4e", 0.0207, 0.693, 0.8158], ["Cl", "4e", 0.1506, 0.0459, 0.0345]], "relaxed_in": "r²SCAN+rVV10", "starting_structure": "a measured one from the Crystallography Open Database"}, "values": {"mean_charges_e": {"N": -1.19, "H": 0.23, "Cd": 1.22, "C": 0.02, "Cl": -0.69}, "charges_of_unlike_sites_e": {"H1": 0.5, "H2": 0.49, "H3": 0.49, "H4": 0.09, "H5": 0.09, "H6": 0.07, "H7": 0.05, "H8": 0.04, "C1": 0.25, "C2": 0.02, "C3": -0.01, "C4": -0.03, "C5": -0.03, "C6": -0.01, "C7": -0.05}, "mean_basin_volumes_Å3": {"N": 13.2, "H": 5.1, "Cd": 15.5, "C": 11.3, "Cl": 30.8}}, "ground_state": {"method": "r²SCAN+rVV10", "program": "our DFT code", "energy_above_hull_meV_per_atom": 145, "magnetic_order": "none"}, "notes_on_the_results": {"notes": ["The basins leave out 8% of the cell, where the density is under 0.001 electrons per bohr³."]}, "run_times": {"this_property": ["Our DFT code, r²SCAN+rVV10 single point with Bader charges (74 atoms, 48 k-points): 50 s on 16 vCPUs (AMD EPYC)."]}}